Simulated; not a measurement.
{"formula": "Mg4Pt5In", "space_group": "P4/mmm", "property": "optical response and colour of a metal", "method": {"name": "r²SCAN", "program": "dft", "known_error": "In our tests on 21 metals, its reflectance near 633 nm missed the measured one by 4 percentage points in the median, but by 19 to 28 in copper, TiN and AuAl₂, and in an earlier test by 38 in VN."}, "notes": ["The spectrum is that of independent particles, without local fields or spin–orbit coupling. The free electrons' damping isn't calculated, but taken as 0.1 eV. The transitions between bands are smeared by 0.1 eV, and their lifetimes, which would smooth peaks and dips, are left out.", "A reflectance is a flat surface's at normal incidence, and the colour is that of its mirror reflection in daylight. They and ε are means over polarisations. The film is free-standing and has that mean ε, and the sunlight is AM1.5G. The sphere is far smaller than the wavelength, and a value for a range is a mean over photon energy.", "The lowest plasmon is taken as the first energy at which ε₁ rises through zero with an ε₂ under 2, or under 5 if that zero is sharp. The strongest peak of energy loss can lie far higher. Over 8 eV ε₁ often grazes zero, so the plasmon can be many eV wide, and another zero could have counted. Its energy hasn't been tested against measurement."], "structure": {"cell": {"a": 2.982, "c": 17.866}, "sites": [["Mg", "2g", 0, 0, 0.0977], ["Mg", "2g", 0, 0, 0.2923], ["Pt", "1c", 0.5, 0.5, 0], ["Pt", "2h", 0.5, 0.5, 0.1955], ["Pt", "2h", 0.5, 0.5, 0.3934], ["In", "1b", 0, 0, 0.5]], "relaxed_in": "r²SCAN", "starting_structure": "a calculated one from the Alexandria database"}, "values": {"unscreened_plasma_energy_of_free_electrons_eV": 6.44, "least_unscreened_plasma_energy_over_polarisations_eV": 6.11, "polarisation_of_plasmon_and_onset": "along c", "lowest_plasmon_eV": 15.8, "interband_onset_eV": null, "reflectance_percent": {"450 nm": 56, "550 nm": 56, "633 nm": 62, "650 nm": 63}, "permittivity_at_633_nm": {"ε1": -7.7, "ε2": 15}, "interband_ε2": {"0.5 eV": 64, "0.75 eV": 25, "1 eV": 22, "1.25 eV": 20, "1.5 eV": 18, "2 eV": 14, "3 eV": 11, "5 eV": 5.7}, "plasmonic_quality_−ε1/ε2_at_633_nm": 0.51, "colour_CIELAB": {"L*": 80, "a*": 3, "b*": 1, "C*": 4}, "sunlight_absorbed_by_an_opaque_piece_percent": 32, "daylight_through_a_10_nm_film_percent": 29, "width_of_hyperbolic_range_eV": 0.0, "absorption_of_a_small_sphere_in_water_um2_per_um3": {"400 to 700 nm": 19, "700 to 1350 nm": 4.9}, "mean_interband_ε2_from_800_to_2500_nm": 25}, "ground_state": {"method": "r²SCAN", "program": "dft", "energy_above_hull_meV_per_atom": 30, "magnetic_order": "none"}, "notes_on_the_results": {"notes": ["The free electrons' plasma energy is 6.44 eV (6.1 across c and 7.1 along c). The plasmon is given for light polarised along c, where the crystal conducts best. That polarisation's ε₁ first rises through zero at 7.13 eV, but with an ε₂ of 3.5 that is too damped to count as a plasmon. With such a loss a zero counts only if its width is under a fifth of its energy, and this one's width is more than that energy. The lowest zero that is sharp, or has little loss, is the plasmon at 15.80 eV.", "For light polarised along c, the ε₂ of the transitions between bands is already over 1 at 0.3 eV, the lowest energy that is looked at, so no onset is given. A clear window, in which it stays under 1 just above the plasmon, is looked for only where the plasmon lies under 5 eV.", "At 633 nm, by axis, ε is −5.5 + 17i across c and −12 + 12i along c. Depending on the polarisation, it reflects 58% across c and 71% along c, a contrast of 13 points.", "The absorption of a small sphere of it in water has no strong, clear peak between 0.5 and 5 eV, but rises to 75 μm² per μm³ by 5 eV. The sphere's plasmon needs ε₁ near −3.5 and a small ε₂.", "From 7.13 eV to 8 eV, the highest that is looked at, ε₁ is negative for one polarisation and positive for another. But to count as hyperbolic it has to be larger in size than ε₂ in both, and no such range is 0.05 eV wide. Within that stretch it comes nearest at 7.56 eV, where ε is −0.26 + 3.5i across c and 0.25 + 3.3i along c."]}, "run_times": {"this_property": ["r²SCAN single point with independent-particle optics (10 atoms, 400 k-points, 148 bands, k·p interpolation between the k-points): 2.3 min on 4 vCPUs (AMD EPYC)."]}}